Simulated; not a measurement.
{"formula": "Cs2PaOCl5", "space_group": "I4mm", "property": "effective masses", "method": {"name": "r²SCAN+rVV10 without spin–orbit coupling or phonons, as the bare bands' conductivity masses, averaged over each edge's carriers at 300 K", "program": "The DFT code and BoltzTraP2 26.3.1"}, "notes": ["A carrier's mass is the harmonic mean over directions.", "The distance to the next band is the least at one k-point, among the states within 0.1 eV of the edge.", "A density-of-states mass gives the effective density of states at 300 K, and can lie under the conductivity mass where a band isn't parabolic.", "Values are capped at 50 mₑ. A heavier mass is only rough, and the interpolation's noise can make it far too light.", "In reality an actinide's 5f bands are much changed by spin–orbit coupling and by correlation, which are left out, so the figures for any edge that is made of them are only a rough guide.", "Coordinates of k are in the reciprocal axes of the conventional cell.", "The remaining notes are on the crystal's structure and ground state.", "Few compounds of Pa have been made, so a missing competing phase is likelier than usual.", "Where empty 5f levels set the gap, that in r²SCAN+rVV10 can be far narrower than a hybrid functional's, and we haven't tested it against measurement.", "With spin–orbit coupling a gap in r²SCAN+rVV10 is usually too narrow, so it needn't be nearer the real one than the gap without."], "caution": "Some of these results are doubtful; see the notes after them.", "structure": {"cell": {"a": 7.424, "c": 10.207}, "sites": [["Cs", "4b", 0, 0.5, 0], ["Pa", "2a", 0, 0, 0.237], ["O", "2a", 0, 0, 0.0567], ["Cl", "2a", 0, 0, 0.4943], ["Cl", "8c", 0.2528, 0.2528, 0.2513]], "relaxed_in": "r²SCAN+rVV10", "starting_structure": "a calculated one from the Alexandria database"}, "values": {"electron_mass_mₑ": "over 50", "electron_masses_by_direction_mₑ": {"in the ab plane": "over 50", "along c": "over 50"}, "electron_density_of_states_mass_mₑ": 32, "effective_density_of_conduction_states_at_300_K_per_cm3": 4.6e+21, "conduction_bottom_at": "Γ", "distance_to_the_next_conduction_band_eV": 0.2, "hole_mass_mₑ": 8.8, "hole_masses_by_direction_mₑ": {"in the ab plane": 14, "along c": 5.1}, "hole_density_of_states_mass_mₑ": 13, "effective_density_of_valence_states_at_300_K_per_cm3": 1.2e+21, "valence_top_at": "near k = (0.18, 0.18, 1)", "distance_to_the_next_valence_band_eV": 0.08}, "ground_state": {"method": "r²SCAN+rVV10", "program": "dft", "energy_above_hull_meV_per_atom": 11, "magnetic_order": "none"}, "notes_on_the_results": {"notes": ["Electrons, whose edge lies at Γ: 710 mₑ in the ab plane and 1500 along c, with a harmonic mean of 860. Their density-of-states mass, with all bands and valleys, is 32.2 mₑ. At the edge's own wavevector, the next band lies 0.25 eV higher. Among the states within 0.1 eV of the edge, that vertical distance falls to about 0.20 eV.", "With spin–orbit coupling the conduction bottom is at a point near k = (0.33, 0.33, 0), so the electrons' masses may differ from these."], "on_the_method": {"known_error": "We have no test on bands as narrow as its electrons' and holes', whose masses depend strongly on the functional, and whose real carriers often hop as small polarons."}}, "run_times": {"this_property": ["r²SCAN+rVV10 single point with band energies, 3 runs (9 atoms, 45 k-points): from 5 s (bands at 1 k-point) to 10 s (bands at 4 k-points) on 4 vCPUs, summing to 24 s.", "r²SCAN+rVV10 single point with band energies, 3 runs (9 atoms, 45 k-points): from 12 s to 32 s (both of those: bands at 320 k-points) on 16 vCPUs, summing to 60 s.", "BoltzTraP2, band interpolation and Boltzmann transport (9 atoms, 8 bands, 147 irreducible k-points): 5 s on 4 vCPUs (Intel Xeon).", "Together these used 18 vCPU-minutes."]}}